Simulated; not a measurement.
{"formula": "CaPtAs", "space_group": "I4_1md", "property": "pair of antisites", "of": {"defect": "As and Pt on each other's sites", "charge": 0}, "method": {"name": "r²SCAN supercell, relaxed in a fixed cell", "program": "dft", "known_error": "It wasn't checked against measurement; in our tests larger cells changed it by up to 0.52 eV, and may change it by more where the two atoms aren't neighbours or leave their sites."}, "notes": ["Two nearby atoms of unlike elements, from among As, Ca and Pt, were exchanged in a supercell of 90 atoms that repeats every 9.4 Å, and all atoms were relaxed in the fixed cell.", "An element's sites are numbered in the order in which the structure lists them.", "The values leave out spin–orbit coupling."], "values": {"energy_to_exchange_two_nearby_atoms_eV": 1.6}, "structure": {"cell": {"a": 4.193, "c": 43.923}, "sites": [["Ca", "4a", 0, 0, 0], ["Ca", "4a", 0, 0, 0.1663], ["Ca", "4a", 0, 0, 0.3328], ["Pt", "4a", 0, 0, 0.5276], ["Pt", "4a", 0, 0, 0.6936], ["Pt", "4a", 0, 0, 0.8613], ["As", "4a", 0, 0, 0.4721], ["As", "4a", 0, 0, 0.6385], ["As", "4a", 0, 0, 0.8057]], "relaxed_in": "r²SCAN", "starting_structure": "a calculated one from the Materials Project"}, "ground_state": {"method": "r²SCAN", "program": "dft", "energy_above_hull_meV_per_atom": 7, "magnetic_order": "none"}, "notes_on_the_results": {"notes": ["The cheapest pair that stays exchanged is As1–Pt1 (2.44 Å), whose exchange takes 1.60 eV.", "The mean distance to the atoms that were nearest to each site goes from 2.44 to 2.49 Å with Pt on As1's site (1 As and 2 Pt, which end at 2.34 to 2.57 Å) and from 2.43 to 2.49 Å with As on Pt1's site (1 Pt and 2 As, which end at 2.34 to 2.57 Å).", "A learned potential (PET-OMat) gave DFT its first guesses, and found no other low minimum by pushing the atoms around this pair, leaving aside any in which it goes back. Also relaxed: As3–Pt1 (2.43 Å), 0.05 eV higher; As3–Pt3 (2.44 Å), 0.11 eV higher; As1–Pt2 (2.44 Å), 0.20 eV higher; As2–Pt2 (2.42 Å), 0.26 eV higher; As2–Pt3 (2.41 Å), 0.27 eV higher; As1–Pt3 (6.46 Å), 1.33 eV higher; As1–Pt3 (5.70 Å), 1.35 eV higher; Ca2–Pt3 (5.27 Å) from a pushed guess, 2.38 eV higher; Ca2–Pt3 (5.27 Å) from its first guess, 2.42 eV higher; Ca1–Pt2 (5.30 Å), 2.62 eV higher; Ca3–Pt1 (5.28 Å), 3.04 eV higher. Part of that comparison is only on the relaxation's coarser k-points. Ca2–Pt2 (3.20 Å), Ca1–Pt1 (3.20 Å), Ca1–Pt2 (3.24 Å), Ca3–Pt3 (3.22 Å), Ca2–Pt3 (3.20 Å) and Ca3–Pt1 (3.20 Å) don't count, since on relaxing one of the two atoms goes back to its own site. Further pairs were relaxed only with that potential, which puts As3–Pt2 (4.92 Å), As2–Pt1 (4.87 Å), Ca2–Pt1 (5.32 Å) and 14 more higher, though it can misrank them, but can't rule out Ca3–Pt3 (6.75 Å).", "The remaining notes are on the crystal's structure and ground state.", "The crystal lies 7 meV per atom above another structure of this formula, one from Alexandria in space group I4_1md too but with its atoms arranged differently."]}, "run_times": {"this_property": ["The learned potential PET-OMat, relaxations of a supercell with an antisite pair, 2 runs (90 atoms): 1.8 min (29 defect positions) and 2.5 min (6 defect positions) on 16 vCPUs (AMD EPYC).", "r²SCAN relaxation in a fixed cell, 21 runs (90 atoms, 9 k-points): from 88 s (5 steps) to 13 min (17 steps) on 16 vCPUs, summing to 1.9 h.", "r²SCAN single point, 44 runs: from 48 s (18 atoms, 360 k-points) to 13 min (90 atoms, 72 k-points) on 16 vCPUs, summing to 3.6 h.", "r²SCAN single point (18 atoms, 45 k-points): 64 s on 4 vCPUs (Intel Xeon).", "Together these used 89 vCPU-hours.", "Its runs, timed or not, include those on the perfect crystal."]}}